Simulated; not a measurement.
{"material": "amorphous Ti₀.₇Al₀.₃O₁.₈₅ on GaN", "family": "amorphous insulators on GaN and silicon carbide", "design": {"channel": "GaN", "host": "Ti", "guest": "Al", "share": 0.3, "nitrogen": 0}, "what": "one periodic stack of amorphous Ti₀.₇Al₀.₃O₁.₈₅ and GaN(0001), with two interfaces", "formula": "Al12Ga120Ti28H18N120O83", "method": "Quenched from the melt with the learned potential PET-MAD, and partly relaxed in r²SCAN with the channel's inner planes held. The barriers use this stack's line-up, HSE06 edges for the channel, and dielectric-dependent PBE0 edges for the vibrating glass. The channel is two mirrored halves, whose backs are capped with hydrogen and face each other across a gap.", "check_against_measurements": {"summary": "Barriers for holes were compared with 18 photoemission values from three groups, mostly of simple oxides on GaN. A change of insulator within one group's values was 0.63 eV off, against 1.03 eV for predicting no change, but among the metal oxides alone it was hardly better than predicting no change. Barriers for electrons failed the same check (1.6 eV off, no better than no change), and oxynitrides, the interface's own dipole and the other properties are unchecked.", "properties": {"barrier for holes": {"bar": "missed, with an error in a change of 0.63 eV, where 0.5 was allowed and predicting no change gives 1.03", "least_change_taken_as_resolved": "0.65 eV"}}, "failed": {"barrier for electrons": "an error in a change of 1.63 eV, against a bar of 0.50 and 1.60 for predicting no change"}}, "known_limit": "Against 12 measured cases on GaN and SiC, ten of this method's conduction edges were within about 0.8 eV, as often high as low. MgO's was about 3 eV too low, and that of an oxide of Al and Ti 1.5 eV too high. So a change in the barrier for electrons between insulators was no better than predicting none.", "caveats": ["By our own rule, a cell is partly crystallised if its cations' strongest Bragg peak is over half a perfect crystal's. Glassy ones have 0.15 to 0.4 of it, and some lie between.", "The hybrid's gaps of these glasses can miss those of real films by about 2 eV either way. Silica's is 9.9 eV against a measured 8.9 (Afanas'ev and Stesmans, 2000), and MgO's barriers on GaN are 2.3 eV for holes and 0.1 for electrons, against a measured 1.2 and 2.8 (Supardan and colleagues, 2019)."], "why_null": "On GaN, this method put the conduction edge about 3 eV too low for MgO, and 1.5 eV too high for an oxide of Al and Ti, so it gives no barrier for electrons for insulators like those.", "against_photoemission": "This very pair wasn't compared. In the check's TiO₂ on GaN, the insulator's conduction edge over the channel's valence edge is 0.53 eV above one group's measured value, and the barrier for holes is 0.34 eV above one group's measured value. This design may miss by another amount.", "quench_ps": 13.8, "partly_crystallised": false, "strongest_bragg_peak_of_the_cations": 0.281, "barriers_ev": {"electrons": null, "holes": 1.326}, "r2scan_gap_at_one_k_point_ev": 2.3, "largest_force_left_ev_angstrom": 0.115, "structure_from_learned_potential": {"lattice_angstrom": [[9.567, 5.524, 0.0], [-9.567, 5.524, 0.0], [0.0, 0.0, 45.593]], "sites_fractional": [["Ga", 0.0015, 0.5088, 0.6185], ["Ga", 0.163, 0.8362, 0.6143], ["Ga", 0.0034, 0.0025, 0.617], ["Ga", 0.165, 0.3337, 0.6159], ["Ga", 0.3347, 0.6757, 0.6163], ["Ga", 0.3355, 0.1704, 0.6144], ["Ga", 0.4992, 0.5022, 0.6144], ["Ga", 0.6659, 0.8365, 0.6128], ["Ga", 0.5013, 0.0043, 0.6124], ["Ga", 0.6727, 0.3363, 0.6159], ["Ga", 0.8241, 0.6671, 0.6152], ["Ga", 0.8328, 0.1668, 0.6154], ["N", 0.1661, 0.67, 0.6019], ["N", 0.3315, 0.0012, 0.6007], ["N", 0.1668, 0.1688, 0.6006], ["N", 0.3302, 0.5044, 0.6025], ["N", 0.4983, 0.8364, 0.5998], ["N", 0.5053, 0.3361, 0.6015], ["N", 0.6607, 0.6683, 0.5995], ["N", 0.8375, 0.0026, 0.6014], ["N", 0.671, 0.1712, 0.6], ["N", 0.8357, 0.5055, 0.602], ["N", 0.9941, 0.8334, 0.6019], ["N", 0.9995, 0.3395, 0.6031], ["Ga", 0.1663, 0.6664, 0.5589], ["Ga", 0.3329, 0.0002, 0.5581], ["Ga", 0.1662, 0.1667, 0.5585], ["Ga", 0.3326, 0.5007, 0.5591], ["Ga", 0.4993, 0.8331, 0.5577], ["Ga", 0.5012, 0.3336, 0.5586], ["Ga", 0.6659, 0.6666, 0.5576], ["Ga", 0.8347, 0.0008, 0.5586], ["Ga", 0.668, 0.1679, 0.5579], ["Ga", 0.8341, 0.5007, 0.5591], ["Ga", 0.9986, 0.8335, 0.5588], ["Ga", 0.0, 0.3348, 0.5595], ["N", 0.0, 0.5, 0.5444], ["N", 0.1667, 0.8333, 0.5444], ["N", 0.0, 0.0, 0.5444], ["N", 0.1667, 0.3333, 0.5444], ["N", 0.3333, 0.6667, 0.5444], ["N", 0.3333, 0.1667, 0.5444], ["N", 0.5, 0.5, 0.5444], ["N", 0.6667, 0.8333, 0.5444], ["N", 0.5, 0.0, 0.5444], ["N", 0.6667, 0.3333, 0.5444], ["N", 0.8333, 0.6667, 0.5444], ["N", 0.8333, 0.1667, 0.5444], ["Ga", 0.0, 0.5, 0.5015], ["Ga", 0.1667, 0.8333, 0.5015], ["Ga", 0.0, 0.0, 0.5015], ["Ga", 0.1667, 0.3333, 0.5015], ["Ga", 0.3333, 0.6667, 0.5015], ["Ga", 0.3333, 0.1667, 0.5015], ["Ga", 0.5, 0.5, 0.5015], ["Ga", 0.6667, 0.8333, 0.5015], ["Ga", 0.5, 0.0, 0.5015], ["Ga", 0.6667, 0.3333, 0.5015], ["Ga", 0.8333, 0.6667, 0.5015], ["Ga", 0.8333, 0.1667, 0.5015], ["N", 0.1667, 0.6667, 0.4874], ["N", 0.3333, 1.0, 0.4874], ["N", 0.1667, 0.1667, 0.4874], ["N", 0.3333, 0.5, 0.4874], ["N", 0.5, 0.8333, 0.4874], ["N", 0.5, 0.3333, 0.4874], ["N", 0.6667, 0.6667, 0.4874], ["N", 0.8333, 1.0, 0.4874], ["N", 0.6667, 0.1667, 0.4874], ["N", 0.8333, 0.5, 0.4874], ["N", 0.0, 0.8333, 0.4874], ["N", 1.0, 0.3333, 0.4874], ["Ga", 0.1667, 0.6667, 0.4445], ["Ga", 0.3333, 1.0, 0.4445], ["Ga", 0.1667, 0.1667, 0.4445], ["Ga", 0.3333, 0.5, 0.4445], ["Ga", 0.5, 0.8333, 0.4445], ["Ga", 0.5, 0.3333, 0.4445], ["Ga", 0.6667, 0.6667, 0.4445], ["Ga", 0.8333, 1.0, 0.4445], ["Ga", 0.6667, 0.1667, 0.4445], ["Ga", 0.8333, 0.5, 0.4445], ["Ga", 0.0, 0.8333, 0.4445], ["Ga", 1.0, 0.3333, 0.4445], ["N", 0.0, 0.5, 0.4305], ["N", 0.1667, 0.8333, 0.4305], ["N", 0.0, 0.0, 0.4305], ["N", 0.1667, 0.3333, 0.4305], ["N", 0.3333, 0.6667, 0.4305], ["N", 0.3333, 0.1667, 0.4305], ["N", 0.5, 0.5, 0.4305], ["N", 0.6667, 0.8333, 0.4305], ["N", 0.5, 0.0, 0.4305], ["N", 0.6667, 0.3333, 0.4305], ["N", 0.8333, 0.6667, 0.4305], ["N", 0.8333, 0.1667, 0.4305], ["Ga", 0.0, 0.5, 0.3875], ["Ga", 0.1667, 0.8333, 0.3875], ["Ga", 0.0, 0.0, 0.3875], ["Ga", 0.1667, 0.3333, 0.3875], ["Ga", 0.3333, 0.6667, 0.3875], ["Ga", 0.3333, 0.1667, 0.3875], ["Ga", 0.5, 0.5, 0.3875], ["Ga", 0.6667, 0.8333, 0.3875], ["Ga", 0.5, 0.0, 0.3875], ["Ga", 0.6667, 0.3333, 0.3875], ["Ga", 0.8333, 0.6667, 0.3875], ["Ga", 0.8333, 0.1667, 0.3875], ["N", 0.1667, 0.6667, 0.3735], ["N", 0.3333, 1.0, 0.3735], ["N", 0.1667, 0.1667, 0.3735], ["N", 0.3333, 0.5, 0.3735], ["N", 0.5, 0.8333, 0.3735], ["N", 0.5, 0.3333, 0.3735], ["N", 0.6667, 0.6667, 0.3735], ["N", 0.8333, 1.0, 0.3735], ["N", 0.6667, 0.1667, 0.3735], ["N", 0.8333, 0.5, 0.3735], ["N", 0.0, 0.8333, 0.3735], ["N", 1.0, 0.3333, 0.3735], ["H", 0.3333, 1.0, 0.3511], ["H", 0.1667, 0.1667, 0.3511], ["H", 0.3333, 0.5, 0.3511], ["H", 0.5, 0.8333, 0.3511], ["H", 0.6667, 0.6667, 0.3511], ["H", 0.6667, 0.1667, 0.3511], ["H", 0.8333, 0.5, 0.3511], ["H", 0.0, 0.8333, 0.3511], ["H", 1.0, 0.3333, 0.3511], ["Ga", 0.9967, 0.5027, 0.9993], ["Ga", 0.1621, 0.8354, 0.9995], ["Ga", 0.9945, 0.9965, 0.9999], ["Ga", 0.1583, 0.3317, 0.0011], ["Ga", 0.3324, 0.6643, 0.0004], ["Ga", 0.3341, 0.1671, 0.9997], ["Ga", 0.4931, 0.493, 0.998], ["Ga", 0.6624, 0.8309, 0.0011], ["Ga", 0.5008, 0.9996, 0.003], ["Ga", 0.6664, 0.3341, 0.0011], ["Ga", 0.8295, 0.6637, 0.0002], ["Ga", 0.8298, 0.1647, 0.0018], ["N", 0.166, 0.669, 0.0127], ["N", 0.3303, 0.9986, 0.0145], ["N", 0.1635, 0.1649, 0.0126], ["N", 0.3294, 0.4954, 0.0144], ["N", 0.4965, 0.8299, 0.0149], ["N", 0.4986, 0.3329, 0.0145], ["N", 0.6602, 0.6611, 0.0128], ["N", 0.8306, 0.998, 0.015], ["N", 0.6658, 0.1678, 0.0154], ["N", 0.8324, 0.5007, 0.0149], ["N", 0.995, 0.8312, 0.0143], ["N", 0.9944, 0.3346, 0.0146], ["Ga", 0.1667, 0.6672, 0.0563], ["Ga", 0.3325, 0.9999, 0.057], ["Ga", 0.1665, 0.1664, 0.0564], ["Ga", 0.3336, 0.4994, 0.0568], ["Ga", 0.4995, 0.8325, 0.0574], ["Ga", 0.4999, 0.3337, 0.0569], ["Ga", 0.6655, 0.6651, 0.0563], ["Ga", 0.8333, 0.9997, 0.0573], ["Ga", 0.667, 0.1674, 0.0577], ["Ga", 0.8336, 0.5001, 0.0571], ["Ga", 0.9994, 0.8329, 0.0569], ["Ga", 0.9994, 0.334, 0.0571], ["N", 0.0, 0.5, 0.071], ["N", 0.1667, 0.8333, 0.071], ["N", 0.0, 0.0, 0.071], ["N", 0.1667, 0.3333, 0.071], ["N", 0.3333, 0.6667, 0.071], ["N", 0.3333, 0.1667, 0.071], ["N", 0.5, 0.5, 0.071], ["N", 0.6667, 0.8333, 0.071], ["N", 0.5, 0.0, 0.071], ["N", 0.6667, 0.3333, 0.071], ["N", 0.8333, 0.6667, 0.071], ["N", 0.8333, 0.1667, 0.071], ["Ga", 0.0, 0.5, 0.1139], ["Ga", 0.1667, 0.8333, 0.1139], ["Ga", 0.0, 0.0, 0.1139], ["Ga", 0.1667, 0.3333, 0.1139], ["Ga", 0.3333, 0.6667, 0.1139], ["Ga", 0.3333, 0.1667, 0.1139], ["Ga", 0.5, 0.5, 0.1139], ["Ga", 0.6667, 0.8333, 0.1139], ["Ga", 0.5, 0.0, 0.1139], ["Ga", 0.6667, 0.3333, 0.1139], ["Ga", 0.8333, 0.6667, 0.1139], ["Ga", 0.8333, 0.1667, 0.1139], ["N", 0.1667, 0.6667, 0.128], ["N", 0.3333, 1.0, 0.128], ["N", 0.1667, 0.1667, 0.128], ["N", 0.3333, 0.5, 0.128], ["N", 0.5, 0.8333, 0.128], ["N", 0.5, 0.3333, 0.128], ["N", 0.6667, 0.6667, 0.128], ["N", 0.8333, 1.0, 0.128], ["N", 0.6667, 0.1667, 0.128], ["N", 0.8333, 0.5, 0.128], ["N", 0.0, 0.8333, 0.128], ["N", 1.0, 0.3333, 0.128], ["Ga", 0.1667, 0.6667, 0.1709], ["Ga", 0.3333, 1.0, 0.1709], ["Ga", 0.1667, 0.1667, 0.1709], ["Ga", 0.3333, 0.5, 0.1709], ["Ga", 0.5, 0.8333, 0.1709], ["Ga", 0.5, 0.3333, 0.1709], ["Ga", 0.6667, 0.6667, 0.1709], ["Ga", 0.8333, 1.0, 0.1709], ["Ga", 0.6667, 0.1667, 0.1709], ["Ga", 0.8333, 0.5, 0.1709], ["Ga", 0.0, 0.8333, 0.1709], ["Ga", 1.0, 0.3333, 0.1709], ["N", 0.0, 0.5, 0.1849], ["N", 0.1667, 0.8333, 0.1849], ["N", 0.0, 0.0, 0.1849], ["N", 0.1667, 0.3333, 0.1849], ["N", 0.3333, 0.6667, 0.1849], ["N", 0.3333, 0.1667, 0.1849], ["N", 0.5, 0.5, 0.1849], ["N", 0.6667, 0.8333, 0.1849], ["N", 0.5, 0.0, 0.1849], ["N", 0.6667, 0.3333, 0.1849], ["N", 0.8333, 0.6667, 0.1849], ["N", 0.8333, 0.1667, 0.1849], ["Ga", 0.0, 0.5, 0.2279], ["Ga", 0.1667, 0.8333, 0.2279], ["Ga", 0.0, 0.0, 0.2279], ["Ga", 0.1667, 0.3333, 0.2279], ["Ga", 0.3333, 0.6667, 0.2279], ["Ga", 0.3333, 0.1667, 0.2279], ["Ga", 0.5, 0.5, 0.2279], ["Ga", 0.6667, 0.8333, 0.2279], ["Ga", 0.5, 0.0, 0.2279], ["Ga", 0.6667, 0.3333, 0.2279], ["Ga", 0.8333, 0.6667, 0.2279], ["Ga", 0.8333, 0.1667, 0.2279], ["N", 0.1667, 0.6667, 0.2419], ["N", 0.3333, 1.0, 0.2419], ["N", 0.1667, 0.1667, 0.2419], ["N", 0.3333, 0.5, 0.2419], ["N", 0.5, 0.8333, 0.2419], ["N", 0.5, 0.3333, 0.2419], ["N", 0.6667, 0.6667, 0.2419], ["N", 0.8333, 1.0, 0.2419], ["N", 0.6667, 0.1667, 0.2419], ["N", 0.8333, 0.5, 0.2419], ["N", 0.0, 0.8333, 0.2419], ["N", 1.0, 0.3333, 0.2419], ["H", 0.3333, 1.0, 0.2643], ["H", 0.1667, 0.1667, 0.2643], ["H", 0.3333, 0.5, 0.2643], ["H", 0.5, 0.8333, 0.2643], ["H", 0.6667, 0.6667, 0.2643], ["H", 0.6667, 0.1667, 0.2643], ["H", 0.8333, 0.5, 0.2643], ["H", 0.0, 0.8333, 0.2643], ["H", 1.0, 0.3333, 0.2643], ["O", 0.4955, 0.3835, 0.7011], ["O", 0.8317, 0.0685, 0.7626], ["O", 0.7194, 0.3335, 0.6556], ["Ti", 0.3276, 0.3362, 0.6789], ["O", 0.988, 0.5101, 0.9587], ["O", 0.9354, 0.0693, 0.8208], ["Ti", 0.3371, 0.9538, 0.7825], ["Ti", 0.7866, 0.3546, 0.8449], ["O", 0.1508, 0.3024, 0.6564], ["Ti", 0.522, 0.8056, 0.6803], ["Ti", 0.0243, 0.7678, 0.7392], ["O", 0.3677, 0.1711, 0.96], ["Al", 0.5079, 0.3193, 0.9387], ["Al", 0.9462, 0.035, 0.7842], ["O", 0.3298, 0.8903, 0.9137], ["O", 0.1695, 0.8436, 0.7631], ["O", 0.3158, 0.0828, 0.8671], ["Ti", 0.7951, 0.973, 0.9396], ["Ti", 0.8022, 0.4141, 0.7673], ["Ti", 0.8839, 0.7102, 0.8009], ["O", 0.3853, 0.0866, 0.7466], ["O", 0.2386, 0.4834, 0.7551], ["O", 0.0095, 0.6775, 0.8211], ["Al", 0.3069, 0.9213, 0.878], ["O", 0.6727, 0.3468, 0.9608], ["Ti", 0.5579, 0.6744, 0.7941], ["O", 0.5881, 0.2962, 0.8546], ["O", 0.8894, 0.6209, 0.7647], ["O", 0.6401, 0.839, 0.6522], ["O", 0.9544, 0.6934, 0.9091], ["O", 0.5355, 0.0406, 0.6516], ["Ti", 0.0208, 0.2183, 0.8429], ["O", 0.1903, 0.5558, 0.8403], ["Al", 0.1951, 0.0199, 0.6744], ["O", 0.3669, 0.3227, 0.7547], ["O", 0.96, 0.399, 0.7537], ["O", 0.3185, 0.8211, 0.8094], ["O", 0.7544, 0.6423, 0.6526], ["O", 0.0989, 0.1562, 0.7641], ["O", 0.5553, 0.6756, 0.6991], ["O", 0.4733, 0.4735, 0.6543], ["O", 0.7074, 0.0411, 0.9144], ["O", 0.6016, 0.9786, 0.7017], ["O", 0.5114, 0.006, 0.9627], ["O", 0.4838, 0.9412, 0.7602], ["Ti", 0.6966, 0.1769, 0.9329], ["Ti", 0.658, 0.039, 0.7785], ["Al", 0.2366, 0.1599, 0.8883], ["O", 0.2215, 0.1554, 0.7021], ["O", 0.4612, 0.9707, 0.8571], ["O", 0.3437, 0.6343, 0.9609], ["Ti", 0.2484, 0.3521, 0.7757], ["O", 0.5273, 0.1667, 0.921], ["Al", 0.0821, 0.0952, 0.7272], ["O", 0.2821, 0.9318, 0.6972], ["O", 0.1353, 0.3522, 0.9609], ["O", 0.1448, 0.0085, 0.912], ["O", 0.3768, 0.0944, 0.8072], ["O", 0.6968, 0.6424, 0.8055], ["O", 0.3233, 0.1671, 0.6542], ["O", 0.6867, 0.8992, 0.8595], ["Ti", 0.6404, 0.5646, 0.6832], ["Ti", 0.0193, 0.8702, 0.9331], ["O", 0.8386, 0.1504, 0.6563], ["O", 0.1502, 0.8498, 0.6549], ["Ti", 0.3175, 0.502, 0.8346], ["O", 0.3924, 0.4194, 0.8585], ["O", 0.9424, 0.8743, 0.7843], ["O", 0.0142, 0.9126, 0.7235], ["O", 0.0268, 0.0207, 0.6584], ["Al", 0.9751, 0.6912, 0.8679], ["O", 0.3897, 0.3061, 0.9065], ["Ti", 0.3754, 0.5998, 0.7278], ["O", 0.6341, 0.3859, 0.755], ["Ti", 0.8304, 0.5262, 0.9333], ["O", 0.9626, 0.9745, 0.9594], ["O", 0.8551, 0.3408, 0.9196], ["O", 0.8219, 0.1475, 0.9613], ["Ti", 0.5371, 0.4228, 0.878], ["O", 0.8436, 0.8742, 0.911], ["O", 0.3516, 0.7445, 0.7114], ["Al", 0.4582, 0.1236, 0.8413], ["O", 0.3398, 0.7224, 0.6566], ["O", 0.8878, 0.2705, 0.8513], ["O", 0.4003, 0.4914, 0.7995], ["O", 0.9794, 0.1609, 0.7102], ["O", 0.8354, 0.3064, 0.7016], ["Ti", 0.8791, 0.2388, 0.7351], ["O", 0.1634, 0.8801, 0.9597], ["Ti", 0.6655, 0.154, 0.6764], ["Ti", 0.3044, 0.4826, 0.9414], ["O", 0.5452, 0.1704, 0.7044], ["O", 0.0666, 0.6745, 0.7105], ["O", 0.4661, 0.6948, 0.8316], ["O", 0.5178, 0.6672, 0.7558], ["O", 0.1612, 0.7731, 0.8646], ["O", 0.6658, 0.8424, 0.9608], ["O", 0.4556, 0.4477, 0.9576], ["Ti", 0.373, 0.0095, 0.9423], ["O", 0.6296, 0.6149, 0.8784], ["O", 0.6375, 0.8741, 0.798], ["O", 0.7953, 0.4013, 0.8061], ["O", 0.7159, 0.2068, 0.7562], ["O", 0.1636, 0.3277, 0.8161], ["O", 0.8947, 0.7857, 0.8541], ["Ti", 0.1953, 0.7399, 0.6812], ["O", 0.2996, 0.453, 0.7017], ["O", 0.7735, 0.5363, 0.7006], ["O", 0.8645, 0.5082, 0.8655], ["O", 0.0133, 0.5503, 0.6592], ["O", 0.8425, 0.6556, 0.9596], ["O", 0.6235, 0.0827, 0.8147], ["Al", 0.8559, 0.4588, 0.6811], ["Ti", 0.4809, 0.278, 0.7344], ["Ti", 0.7624, 0.7965, 0.8749], ["O", 0.1814, 0.4709, 0.9139], ["Al", 0.9925, 0.158, 0.6711], ["O", 0.1097, 0.1917, 0.8734], ["Ti", 0.4422, 0.9923, 0.7204], ["Al", 0.0274, 0.4034, 0.9359], ["O", 0.6562, 0.4515, 0.9147], ["Ti", 0.5582, 0.8942, 0.8351], ["Al", 0.1752, 0.6998, 0.83]]}, "structure_after_r2scan": {"lattice_angstrom": [[9.567, 5.524, 0.0], [-9.567, 5.524, 0.0], [0.0, 0.0, 45.593]], "sites_fractional": [["Ga", 0.0029, 0.507, 0.6186], ["Ga", 0.1645, 0.8341, 0.6145], ["Ga", 0.0047, 0.0006, 0.6168], ["Ga", 0.1667, 0.3322, 0.6163], ["Ga", 0.3362, 0.6744, 0.6163], ["Ga", 0.3367, 0.1689, 0.6142], ["Ga", 0.5006, 0.5, 0.6146], ["Ga", 0.6668, 0.8346, 0.6128], ["Ga", 0.5028, 0.0034, 0.6125], ["Ga", 0.6747, 0.3342, 0.616], ["Ga", 0.8255, 0.6655, 0.6153], ["Ga", 0.8347, 0.1652, 0.6154], ["N", 0.1675, 0.6686, 0.602], ["N", 0.3328, 0.9997, 0.6007], ["N", 0.1681, 0.1677, 0.6007], ["N", 0.3318, 0.5029, 0.6028], ["N", 0.4996, 0.8354, 0.5999], ["N", 0.5069, 0.3343, 0.6015], ["N", 0.6618, 0.6663, 0.5996], ["N", 0.8385, 0.0007, 0.6014], ["N", 0.6728, 0.1697, 0.6001], ["N", 0.8371, 0.504, 0.6021], ["N", 0.9959, 0.8318, 0.6019], ["N", 0.0012, 0.338, 0.6032], ["Ga", 0.1665, 0.6663, 0.559], ["Ga", 0.333, 1.0, 0.5581], ["Ga", 0.1664, 0.1667, 0.5585], ["Ga", 0.3328, 0.5005, 0.5592], ["Ga", 0.4994, 0.833, 0.5578], ["Ga", 0.5015, 0.3334, 0.5587], ["Ga", 0.666, 0.6663, 0.5577], ["Ga", 0.8348, 0.0006, 0.5586], ["Ga", 0.6681, 0.1678, 0.558], ["Ga", 0.8343, 0.5005, 0.5591], ["Ga", 0.9989, 0.8334, 0.5588], ["Ga", 0.0003, 0.3347, 0.5596], ["N", 0.0, 0.5, 0.5444], ["N", 0.1667, 0.8333, 0.5444], ["N", 0.0, 0.0, 0.5444], ["N", 0.1667, 0.3333, 0.5444], ["N", 0.3333, 0.6667, 0.5444], ["N", 0.3333, 0.1667, 0.5444], ["N", 0.5, 0.5, 0.5444], ["N", 0.6667, 0.8333, 0.5444], ["N", 0.5, 0.0, 0.5444], ["N", 0.6667, 0.3333, 0.5444], ["N", 0.8333, 0.6667, 0.5444], ["N", 0.8333, 0.1667, 0.5444], ["Ga", 0.0, 0.5, 0.5015], ["Ga", 0.1667, 0.8333, 0.5015], ["Ga", 0.0, 0.0, 0.5015], ["Ga", 0.1667, 0.3333, 0.5015], ["Ga", 0.3333, 0.6667, 0.5015], ["Ga", 0.3333, 0.1667, 0.5015], ["Ga", 0.5, 0.5, 0.5015], ["Ga", 0.6667, 0.8333, 0.5015], ["Ga", 0.5, 0.0, 0.5015], ["Ga", 0.6667, 0.3333, 0.5015], ["Ga", 0.8333, 0.6667, 0.5015], ["Ga", 0.8333, 0.1667, 0.5015], ["N", 0.1667, 0.6667, 0.4874], ["N", 0.3333, 1.0, 0.4874], ["N", 0.1667, 0.1667, 0.4874], ["N", 0.3333, 0.5, 0.4874], ["N", 0.5, 0.8333, 0.4874], ["N", 0.5, 0.3333, 0.4874], ["N", 0.6667, 0.6667, 0.4874], ["N", 0.8333, 1.0, 0.4874], ["N", 0.6667, 0.1667, 0.4874], ["N", 0.8333, 0.5, 0.4874], ["N", 0.0, 0.8333, 0.4874], ["N", 1.0, 0.3333, 0.4874], ["Ga", 0.1667, 0.6667, 0.4445], ["Ga", 0.3333, 1.0, 0.4445], ["Ga", 0.1667, 0.1667, 0.4445], ["Ga", 0.3333, 0.5, 0.4445], ["Ga", 0.5, 0.8333, 0.4445], ["Ga", 0.5, 0.3333, 0.4445], ["Ga", 0.6667, 0.6667, 0.4445], ["Ga", 0.8333, 1.0, 0.4445], ["Ga", 0.6667, 0.1667, 0.4445], ["Ga", 0.8333, 0.5, 0.4445], ["Ga", 0.0, 0.8333, 0.4445], ["Ga", 1.0, 0.3333, 0.4445], ["N", 0.0, 0.5, 0.4305], ["N", 0.1667, 0.8333, 0.4305], ["N", 0.0, 0.0, 0.4305], ["N", 0.1667, 0.3333, 0.4305], ["N", 0.3333, 0.6667, 0.4305], ["N", 0.3333, 0.1667, 0.4305], ["N", 0.5, 0.5, 0.4305], ["N", 0.6667, 0.8333, 0.4305], ["N", 0.5, 0.0, 0.4305], ["N", 0.6667, 0.3333, 0.4305], ["N", 0.8333, 0.6667, 0.4305], ["N", 0.8333, 0.1667, 0.4305], ["Ga", 0.0, 0.5, 0.3875], ["Ga", 0.1667, 0.8333, 0.3875], ["Ga", 0.0, 0.0, 0.3875], ["Ga", 0.1667, 0.3333, 0.3875], ["Ga", 0.3333, 0.6667, 0.3875], ["Ga", 0.3333, 0.1667, 0.3875], ["Ga", 0.5, 0.5, 0.3875], ["Ga", 0.6667, 0.8333, 0.3875], ["Ga", 0.5, 0.0, 0.3875], ["Ga", 0.6667, 0.3333, 0.3875], ["Ga", 0.8333, 0.6667, 0.3875], ["Ga", 0.8333, 0.1667, 0.3875], ["N", 0.1667, 0.6667, 0.3735], ["N", 0.3333, 1.0, 0.3735], ["N", 0.1667, 0.1667, 0.3735], ["N", 0.3333, 0.5, 0.3735], ["N", 0.5, 0.8333, 0.3735], ["N", 0.5, 0.3333, 0.3735], ["N", 0.6667, 0.6667, 0.3735], ["N", 0.8333, 1.0, 0.3735], ["N", 0.6667, 0.1667, 0.3735], ["N", 0.8333, 0.5, 0.3735], ["N", 0.0, 0.8333, 0.3735], ["N", 1.0, 0.3333, 0.3735], ["H", 0.3333, 1.0, 0.3511], ["H", 0.1667, 0.1667, 0.3511], ["H", 0.3333, 0.5, 0.3511], ["H", 0.5, 0.8333, 0.3511], ["H", 0.6667, 0.6667, 0.3511], ["H", 0.6667, 0.1667, 0.3511], ["H", 0.8333, 0.5, 0.3511], ["H", 0.0, 0.8333, 0.3511], ["H", 1.0, 0.3333, 0.3511], ["Ga", 0.9975, 0.5011, 0.9999], ["Ga", 0.164, 0.8345, 0.9999], ["Ga", 0.997, 0.9965, 0.9994], ["Ga", 0.1629, 0.3313, 0.0031], ["Ga", 0.3324, 0.6623, 0.9995], ["Ga", 0.3357, 0.1667, 0.9998], ["Ga", 0.4934, 0.4921, 0.9975], ["Ga", 0.6651, 0.8316, 0.0005], ["Ga", 0.5043, 0.0005, 0.0027], ["Ga", 0.6675, 0.3342, 0.0009], ["Ga", 0.8327, 0.6635, 0.9992], ["Ga", 0.8373, 0.1687, 0.0005], ["N", 0.1671, 0.6681, 0.0128], ["N", 0.3338, 0.9986, 0.0143], ["N", 0.1654, 0.1625, 0.0133], ["N", 0.3334, 0.4975, 0.0148], ["N", 0.498, 0.8293, 0.0142], ["N", 0.4998, 0.3328, 0.0145], ["N", 0.6629, 0.6616, 0.012], ["N", 0.8331, 0.9998, 0.0142], ["N", 0.671, 0.1684, 0.0146], ["N", 0.8329, 0.5005, 0.0149], ["N", 0.997, 0.8314, 0.0141], ["N", 0.9979, 0.3354, 0.0154], ["Ga", 0.1668, 0.6669, 0.0563], ["Ga", 0.333, 0.9999, 0.057], ["Ga", 0.1666, 0.1654, 0.0567], ["Ga", 0.3344, 0.5002, 0.057], ["Ga", 0.4995, 0.8322, 0.057], ["Ga", 0.5, 0.3338, 0.0568], ["Ga", 0.6659, 0.665, 0.0559], ["Ga", 0.8336, 0.0003, 0.0569], ["Ga", 0.668, 0.1677, 0.0572], ["Ga", 0.8335, 0.5003, 0.0571], ["Ga", 0.9993, 0.8329, 0.0568], ["Ga", 0.9991, 0.3339, 0.0575], ["N", 0.0, 0.5, 0.071], ["N", 0.1667, 0.8333, 0.071], ["N", 0.0, 0.0, 0.071], ["N", 0.1667, 0.3333, 0.071], ["N", 0.3333, 0.6667, 0.071], ["N", 0.3333, 0.1667, 0.071], ["N", 0.5, 0.5, 0.071], ["N", 0.6667, 0.8333, 0.071], ["N", 0.5, 0.0, 0.071], ["N", 0.6667, 0.3333, 0.071], ["N", 0.8333, 0.6667, 0.071], ["N", 0.8333, 0.1667, 0.071], ["Ga", 0.0, 0.5, 0.1139], ["Ga", 0.1667, 0.8333, 0.1139], ["Ga", 0.0, 0.0, 0.1139], ["Ga", 0.1667, 0.3333, 0.1139], ["Ga", 0.3333, 0.6667, 0.1139], ["Ga", 0.3333, 0.1667, 0.1139], ["Ga", 0.5, 0.5, 0.1139], ["Ga", 0.6667, 0.8333, 0.1139], ["Ga", 0.5, 0.0, 0.1139], ["Ga", 0.6667, 0.3333, 0.1139], ["Ga", 0.8333, 0.6667, 0.1139], ["Ga", 0.8333, 0.1667, 0.1139], ["N", 0.1667, 0.6667, 0.128], ["N", 0.3333, 1.0, 0.128], ["N", 0.1667, 0.1667, 0.128], ["N", 0.3333, 0.5, 0.128], ["N", 0.5, 0.8333, 0.128], ["N", 0.5, 0.3333, 0.128], ["N", 0.6667, 0.6667, 0.128], ["N", 0.8333, 1.0, 0.128], ["N", 0.6667, 0.1667, 0.128], ["N", 0.8333, 0.5, 0.128], ["N", 0.0, 0.8333, 0.128], ["N", 1.0, 0.3333, 0.128], ["Ga", 0.1667, 0.6667, 0.1709], ["Ga", 0.3333, 1.0, 0.1709], ["Ga", 0.1667, 0.1667, 0.1709], ["Ga", 0.3333, 0.5, 0.1709], ["Ga", 0.5, 0.8333, 0.1709], ["Ga", 0.5, 0.3333, 0.1709], ["Ga", 0.6667, 0.6667, 0.1709], ["Ga", 0.8333, 1.0, 0.1709], ["Ga", 0.6667, 0.1667, 0.1709], ["Ga", 0.8333, 0.5, 0.1709], ["Ga", 0.0, 0.8333, 0.1709], ["Ga", 1.0, 0.3333, 0.1709], ["N", 0.0, 0.5, 0.1849], ["N", 0.1667, 0.8333, 0.1849], ["N", 0.0, 0.0, 0.1849], ["N", 0.1667, 0.3333, 0.1849], ["N", 0.3333, 0.6667, 0.1849], ["N", 0.3333, 0.1667, 0.1849], ["N", 0.5, 0.5, 0.1849], ["N", 0.6667, 0.8333, 0.1849], ["N", 0.5, 0.0, 0.1849], ["N", 0.6667, 0.3333, 0.1849], ["N", 0.8333, 0.6667, 0.1849], ["N", 0.8333, 0.1667, 0.1849], ["Ga", 0.0, 0.5, 0.2279], ["Ga", 0.1667, 0.8333, 0.2279], ["Ga", 0.0, 0.0, 0.2279], ["Ga", 0.1667, 0.3333, 0.2279], ["Ga", 0.3333, 0.6667, 0.2279], ["Ga", 0.3333, 0.1667, 0.2279], ["Ga", 0.5, 0.5, 0.2279], ["Ga", 0.6667, 0.8333, 0.2279], ["Ga", 0.5, 0.0, 0.2279], ["Ga", 0.6667, 0.3333, 0.2279], ["Ga", 0.8333, 0.6667, 0.2279], ["Ga", 0.8333, 0.1667, 0.2279], ["N", 0.1667, 0.6667, 0.2419], ["N", 0.3333, 1.0, 0.2419], ["N", 0.1667, 0.1667, 0.2419], ["N", 0.3333, 0.5, 0.2419], ["N", 0.5, 0.8333, 0.2419], ["N", 0.5, 0.3333, 0.2419], ["N", 0.6667, 0.6667, 0.2419], ["N", 0.8333, 1.0, 0.2419], ["N", 0.6667, 0.1667, 0.2419], ["N", 0.8333, 0.5, 0.2419], ["N", 0.0, 0.8333, 0.2419], ["N", 1.0, 0.3333, 0.2419], ["H", 0.3333, 1.0, 0.2643], ["H", 0.1667, 0.1667, 0.2643], ["H", 0.3333, 0.5, 0.2643], ["H", 0.5, 0.8333, 0.2643], ["H", 0.6667, 0.6667, 0.2643], ["H", 0.6667, 0.1667, 0.2643], ["H", 0.8333, 0.5, 0.2643], ["H", 0.0, 0.8333, 0.2643], ["H", 1.0, 0.3333, 0.2643], ["O", 0.4999, 0.3754, 0.7008], ["O", 0.8396, 0.0625, 0.7631], ["O", 0.7236, 0.328, 0.6555], ["Ti", 0.3323, 0.3286, 0.6792], ["O", 0.9757, 0.4877, 0.9597], ["O", 0.9393, 0.0643, 0.8212], ["Ti", 0.3482, 0.9466, 0.7835], ["Ti", 0.7923, 0.3464, 0.8462], ["O", 0.1545, 0.2983, 0.6567], ["Ti", 0.5242, 0.798, 0.6807], ["Ti", 0.0323, 0.7631, 0.741], ["O", 0.3658, 0.1676, 0.96], ["Al", 0.5041, 0.3192, 0.9391], ["Al", 0.9553, 0.0305, 0.7848], ["O", 0.3372, 0.8851, 0.9147], ["O", 0.1815, 0.8386, 0.7641], ["O", 0.323, 0.0732, 0.8675], ["Ti", 0.8051, 0.973, 0.9379], ["Ti", 0.8126, 0.4114, 0.7685], ["Ti", 0.8955, 0.7094, 0.8035], ["O", 0.3981, 0.0838, 0.7477], ["O", 0.244, 0.4758, 0.7558], ["O", 0.0212, 0.6689, 0.8222], ["Al", 0.3149, 0.9134, 0.8788], ["O", 0.6659, 0.3417, 0.9607], ["Ti", 0.5664, 0.6661, 0.7942], ["O", 0.5938, 0.286, 0.8552], ["O", 0.9014, 0.617, 0.7668], ["O", 0.6401, 0.8327, 0.6521], ["O", 0.9576, 0.6874, 0.9085], ["O", 0.5392, 0.0383, 0.6516], ["Ti", 0.0285, 0.2127, 0.8434], ["O", 0.2018, 0.5481, 0.8414], ["Al", 0.1981, 0.0148, 0.6742], ["O", 0.3742, 0.317, 0.7536], ["O", 0.9662, 0.3938, 0.7539], ["O", 0.3324, 0.8123, 0.8103], ["O", 0.7582, 0.6414, 0.6528], ["O", 0.1057, 0.1501, 0.7642], ["O", 0.5587, 0.668, 0.6991], ["O", 0.4764, 0.4674, 0.6544], ["O", 0.712, 0.0425, 0.9153], ["O", 0.6064, 0.9726, 0.7016], ["O", 0.5211, 0.0162, 0.9623], ["O", 0.4921, 0.9326, 0.76], ["Ti", 0.6849, 0.1725, 0.9328], ["Ti", 0.6652, 0.0316, 0.7788], ["Al", 0.243, 0.1498, 0.8885], ["O", 0.2231, 0.1472, 0.702], ["O", 0.4686, 0.9616, 0.858], ["O", 0.3305, 0.6261, 0.9599], ["Ti", 0.2569, 0.3444, 0.7756], ["O", 0.5212, 0.1613, 0.92], ["Al", 0.0853, 0.0878, 0.7274], ["O", 0.2907, 0.9285, 0.6973], ["O", 0.1369, 0.3383, 0.9635], ["O", 0.1497, 0.9978, 0.9122], ["O", 0.3791, 0.0841, 0.8082], ["O", 0.7062, 0.6352, 0.8054], ["O", 0.326, 0.163, 0.6541], ["O", 0.692, 0.8899, 0.8592], ["Ti", 0.6442, 0.5587, 0.683], ["Ti", 0.0206, 0.8591, 0.9335], ["O", 0.8425, 0.1458, 0.6563], ["O", 0.1547, 0.8468, 0.6552], ["Ti", 0.326, 0.4913, 0.8343], ["O", 0.4009, 0.4082, 0.8578], ["O", 0.955, 0.8712, 0.7858], ["O", 0.0191, 0.9056, 0.7251], ["O", 0.0296, 0.0164, 0.6581], ["Al", 0.9838, 0.6842, 0.8671], ["O", 0.392, 0.2996, 0.9062], ["Ti", 0.3797, 0.5916, 0.7282], ["O", 0.646, 0.3842, 0.7551], ["Ti", 0.8334, 0.5174, 0.9326], ["O", 0.9675, 0.972, 0.9588], ["O", 0.8394, 0.3384, 0.9191], ["O", 0.8553, 0.1764, 0.9589], ["Ti", 0.5443, 0.4149, 0.878], ["O", 0.8465, 0.869, 0.9104], ["O", 0.3558, 0.7367, 0.7116], ["Al", 0.4664, 0.1136, 0.8417], ["O", 0.3425, 0.7187, 0.6568], ["O", 0.8951, 0.2639, 0.8522], ["O", 0.4094, 0.4812, 0.7993], ["O", 0.9825, 0.1529, 0.7103], ["O", 0.8405, 0.3007, 0.7016], ["Ti", 0.8832, 0.2326, 0.7355], ["O", 0.1673, 0.8739, 0.9598], ["Ti", 0.6711, 0.1474, 0.6763], ["Ti", 0.2878, 0.4696, 0.9413], ["O", 0.5532, 0.1662, 0.7049], ["O", 0.0734, 0.6732, 0.7114], ["O", 0.4762, 0.6839, 0.8313], ["O", 0.5232, 0.6585, 0.756], ["O", 0.1704, 0.7646, 0.8654], ["O", 0.6744, 0.853, 0.9603], ["O", 0.4502, 0.4434, 0.9575], ["Ti", 0.3703, 0.005, 0.9427], ["O", 0.6388, 0.609, 0.8767], ["O", 0.6442, 0.8664, 0.7982], ["O", 0.8028, 0.3913, 0.8072], ["O", 0.7217, 0.1997, 0.7565], ["O", 0.1707, 0.3195, 0.816], ["O", 0.9023, 0.7775, 0.8522], ["Ti", 0.201, 0.7372, 0.6819], ["O", 0.3037, 0.4456, 0.7022], ["O", 0.777, 0.5296, 0.7004], ["O", 0.8664, 0.5024, 0.8658], ["O", 0.0158, 0.5455, 0.6594], ["O", 0.8564, 0.6578, 0.959], ["O", 0.6229, 0.072, 0.8148], ["Al", 0.8588, 0.4513, 0.6811], ["Ti", 0.4932, 0.2741, 0.7346], ["Ti", 0.7694, 0.789, 0.8737], ["O", 0.1481, 0.4325, 0.9163], ["Al", 0.9965, 0.1536, 0.6714], ["O", 0.1162, 0.1804, 0.8731], ["Ti", 0.4498, 0.9883, 0.721], ["Al", 0.9962, 0.357, 0.9404], ["O", 0.6565, 0.4495, 0.9152], ["Ti", 0.5606, 0.8821, 0.8348], ["Al", 0.1871, 0.6917, 0.8309]]}, "definitions": "The barrier for holes is the channel's valence edge less the insulator's, and that for electrons is the insulator's conduction edge less the channel's. By our own rule, the glass's valence edge passes over one filled level for every 20 anions, which in oxides usually puts it 0.2 to 0.7 eV under the highest, and with nitrogen can put it further. Its conduction edge passes over up to as many empty levels that are spread over fewer than ten atoms.", "run_times": ["r²SCAN and HSE06 on the channel's crystal (4 atoms): 11 s on 16 vCPUs (Intel Xeon).", "melt, quench and vibrations of the glass with PET-MAD, 6 runs (114 atoms): 1,011 to 3,259 s each on 4 vCPUs (AMD EPYC, Intel Xeon).", "r²SCAN relaxation of the glass in the DFT code, 6 runs (114 atoms): 155 to 1,145 s each on 16 vCPUs (AMD EPYC, Intel Xeon).", "levels of the glass in the DFT code, once with HSE06 and twice with dielectric-dependent PBE0, 6 runs (114 atoms): 428 to 789 s each on 16 vCPUs (AMD EPYC, Intel Xeon).", "melt and quench of the insulator on the channel with PET-MAD, 10 runs (291 atoms): 1,076 to 4,175 s each on 16 vCPUs (AMD EPYC, Intel Xeon).", "r²SCAN relaxation of the stack in the DFT code, 10 runs (381 atoms): 341 to 623 s each on 16 vCPUs (AMD EPYC, Intel Xeon)."]}